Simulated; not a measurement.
{"formula": "Na3Ca2WO6", "space_group": "C2/m", "property": "magnetic ordering temperature, exchange couplings and magnons", "method": {"name": "r²SCAN+U (U = 3 eV on W) fit to collinear orders' energies, with a classical Monte Carlo", "program": "The DFT code and UppASD 6.0.2", "known_error": "On oxides and fluorides with a U it was mostly too low, and came within a quarter of the measured ordering temperature for 7 of 9 in our first test but only 1 of 11 in a second, where it gave 0.1 to 2 times the measured one, and it was far too high for a ferromagnetic iodide."}, "notes": ["The couplings are from the energies of collinear orders, with the relaxed crystal held. 10 runs were made, in cells of up to 24 atoms. The k-meshes have 30 to 32 points.", "They are fitted to E = −Σ J e·e over pairs of unit vectors, so a positive J favours parallel spins. There are 5 couplings, out to 7.4 Å, which take in those of longer bonds. They have as many terms as there are energies, so nothing tests the fit.", "The magnons are from linear spin-wave theory without anisotropy.", "The Curie–Weiss temperature is much rougher than an ordering temperature, and can have the wrong sign where couplings compete.", "A coupling's neighbours are the number of such pairs that an atom of its first site has, on average.", "With the same couplings, quantum spins S would have mean-field and Curie–Weiss temperatures (S + 1)/S times as large as these classical ones.", "With a U the couplings and magnons may still be too strong. Classical spins order too low, which can hide that in the temperature.", "The values leave out spin–orbit coupling.", "The remaining notes are on the crystal's structure and ground state.", "The gap in r²SCAN+U may be too narrow, but a U on Mo or W can also open a gap in a crystal that is really a metal.", "The magnetic orders were compared without spin–orbit coupling, which is strong on W, and can change which is lowest.", "r²SCAN+U can choose the wrong magnetic order, or give one to a crystal that really has none.", "A U can give moments to a compound with one d electron that really has none, as it does the metal SrVO₃, and VO₂, whose ions really pair."], "caution": "The crystal's structure or ground state is in some doubt; see the notes after the results.", "structure": {"cell": {"a": 5.706, "b": 9.881, "c": 5.731, "beta": 109.54}, "sites": [["Na", "2a", 0, 0, 0], ["Na", "4g", 0, 0.3327, 0], ["Ca", "4h", 0, 0.17, 0.5], ["W", "2d", 0, 0.5, 0.5], ["O", "4i", 0.2864, 0, 0.6999], ["O", "8j", 0.2221, 0.3519, 0.7169]], "relaxed_in": "r²SCAN+U (U = 3 eV on W)", "starting_structure": "a calculated one, made by putting other elements into a structure from the Materials Project or the Crystallography Open Database and relaxing it with the learned potential PET-OMat"}, "values": {"neel_temperature_K": null, "mean_field_temperature_K": 6.4, "curie_weiss_temperature_K": -6.6, "model_keeps_the_order": true, "magnon_bandwidth_meV": 3.4, "fastest_magnon_speed_km_per_s": 3.3, "slowest_magnon_speed_km_per_s": 0.22, "mean_spins_with_what_they_induce_μB": {"W": 1.0}, "chief_couplings": [{"pair": "W–W", "distance_Å": 5.71, "neighbours": 2, "spins": "parallel", "J_meV": -0.01}, {"pair": "W–W", "distance_Å": 5.71, "neighbours": 4, "spins": "parallel", "J_meV": 0.0}, {"pair": "W–W", "distance_Å": 5.73, "neighbours": 2, "spins": "opposed", "J_meV": 0.0}, {"pair": "W–W", "distance_Å": 6.6, "neighbours": 2, "spins": "opposed", "J_meV": -0.76}, {"pair": "W–W", "distance_Å": 7.38, "neighbours": 4, "spins": "opposed", "J_meV": -0.04}]}, "ground_state": {"method": "r²SCAN+U", "program": "dft", "energy_above_hull_meV_per_atom": 30, "magnetic_order": "antiferromagnetic"}, "notes_on_the_results": {"notes": ["All of one atom's couplings add up to: W +1.66 meV. In such a sum each counts as positive where it favours this order. In the model, parallel spins lie 1.7 meV per spin above this order, with the structure held.", "In the model this order is stable against every small turn, so no spiral, canting or other order lies lower.", "In a classical Monte Carlo (UppASD) it orders at 2.3 K, against 6.4 K in mean field. In one direction the order has next to no stiffness, so the Monte Carlo's figure depends much on the shape of the sample that was simulated, and isn't given as a value.", "The remaining notes are on the crystal's structure and ground state.", "The lowest calculated mixture of competing phases rests on the fitted energy of W, with which that metal's compounds are usually off by 0.1 eV for each of its atoms, and seldom by over 0.3. Alloys and other metal-rich compounds of W are left out in r²SCAN+U, and one of them might lower the mixture."]}, "run_times": {"this_property": ["r²SCAN+U single point, 6 runs (24 atoms, spin-polarised): from 14 s (30 k-points) to 25 s (32 k-points) on 4 vCPUs (Intel Xeon), summing to 2.0 min.", "r²SCAN+U single point, 4 runs (24 atoms, 32 k-points, spin-polarised): 8 to 16 s each on 16 vCPUs, summing to 46 s.", "UppASD, classical Heisenberg Monte Carlo temperature scan with the model's ground state and spin waves (2 spins and 14 couplings per cell, supercells of some thousands of spins): 30 s on 16 vCPUs (AMD EPYC).", "Together these used 28 vCPU-minutes."]}}